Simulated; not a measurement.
{"formula": "Y2Cr3O12", "space_group": "P-1", "property": "Bader charges", "method": {"name": "r²SCAN, with Bader's analysis of the density", "program": "our DFT code", "known_error": "In our tests on over 100 crystals, our DFT code's and VASP's mean charges of an element differed by 0.01 e in the median, and by about 0.3 e at most, in perchlorates, where our DFT code's match a calculation with all the electrons."}, "notes": ["Sites are numbered by element in the order of the structure's list, and are given only where an element's atoms differ by 0.05 e or more.", "A Bader charge is not an oxidation state: in a salt it's usually smaller, and in an alloy it also counts how the atoms share the space.", "Our own script averages the atoms' charges, and gives any maximum of the density on a bond between two like atoms of a non-metal or metalloid to those atoms.", "The remaining notes are on the crystal's structure and ground state.", "The gap in r²SCAN is typically 20 to 30% too narrow, by our tests."], "caution": "The crystal's structure or ground state is in some doubt; see the notes after the results.", "structure": {"cell": {"a": 5.032, "b": 6.747, "c": 14.05, "alpha": 84.35, "beta": 80.03, "gamma": 68.64}, "sites": [["Y", "2i", 0.1208, 0.2053, 0.0471], ["Y", "2i", 0.1371, 0.8696, 0.374], ["Cr", "2i", 0.3483, 0.9823, 0.7977], ["Cr", "2i", 0.3714, 0.6201, 0.1211], ["Cr", "2i", 0.4071, 0.2751, 0.4523], ["O", "2i", 0.1382, 0.0248, 0.9083], ["O", "2i", 0.1694, 0.5426, 0.0592], ["O", "2i", 0.2096, 0.2819, 0.5577], ["O", "2i", 0.1963, 0.6888, 0.2267], ["O", "2i", 0.1746, 0.9003, 0.7317], ["O", "2i", 0.3052, 0.1474, 0.3822], ["O", "2i", 0.2461, 0.86, 0.5315], ["O", "2i", 0.3256, 0.5694, 0.8695], ["O", "2i", 0.3362, 0.1862, 0.1803], ["O", "2i", 0.3728, 0.5131, 0.4072], ["O", "2i", 0.4033, 0.1876, 0.7427], ["O", "2i", 0.4477, 0.8235, 0.0574]], "relaxed_in": "r²SCAN", "starting_structure": "a calculated one from the Materials Project"}, "values": {"mean_charges_e": {"Y": 2.35, "Cr": 2.22, "O": -0.95}, "charges_of_unlike_sites_e": {"O1": -1.11, "O2": -1.06, "O3": -0.91, "O4": -0.83, "O5": -0.9, "O6": -0.91, "O7": -1.06, "O8": -0.86, "O9": -0.93, "O10": -0.9, "O11": -0.83, "O12": -1.07}, "mean_basin_volumes_Å3": {"Y": 12.3, "Cr": 6.7, "O": 14.1}}, "ground_state": {"method": "r²SCAN", "program": "our DFT code", "energy_above_hull_meV_per_atom": 31, "magnetic_order": "none"}, "notes_on_the_results": {"notes": ["The remaining notes are on the crystal's structure and ground state.", "The crystal lies 31 meV per atom above another structure of this formula, one built by analogy with a form of Y₂Mo₃O₁₂, in space group Pba2."]}, "run_times": {"this_property": ["Our DFT code, r²SCAN single point with Bader charges (34 atoms, 96 k-points): 87 s on 16 vCPUs (Intel Xeon)."]}}